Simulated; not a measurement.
{"formula": "YbS", "space_group": "Fm-3m", "property": "the optical frequencies, with the atoms that move in each", "method": {"name": "lattice dynamics at Γ, starting from the crystal as relaxed in r²SCAN+D4", "program": "our DFT code", "run_in": "r²SCAN+D4", "as_run": ["Our DFT code calculated the vibrations at Γ from displacements in r²SCAN+D4, for the relaxed crystal."], "in_general": "The harmonic frequencies at the zone centre of the primitive cell are calculated in the ground state's own method and magnetic order, for a metal or an insulator. They leave out the longitudinal shift, anharmonicity and the rest of the zone, so they can't show that a crystal is stable. Against 15 or more crystals' measurements, r²SCAN's and HSE06's highest frequency was typically 2 or 3% off, more if soft. Our DFT code gives the force constants, or VASP the forces on displaced atoms, from which our own scripts take them. The scripts impose the crystal's symmetry and the acoustic sum rule, and find the modes."}, "notes": ["Our DFT code calculated the vibrations at Γ from displacements in r²SCAN+D4, for the relaxed crystal."], "structure": {"cell": {"a": 5.534}, "sites": [["Yb", "4a", 0, 0, 0], ["S", "4b", 0.5, 0.5, 0.5]], "relaxed_in": "r²SCAN+D4", "starting_structure": "a measured one from the Crystallography Open Database"}, "values": {"lowest_optical_vibration_at_Γ_in_cm⁻¹": 232, "highest_vibration_at_Γ_without_the_longitudinal_shift_in_cm⁻¹": 232}, "notes_on_the_results": {"notes": ["Optical vibrations at Γ in cm⁻¹: 232 (×3). Its kinetic energy is 84% S and 16% Yb.", "Each element's frequency in cm⁻¹, if one of its atoms moved in every primitive cell, all in step, with the other atoms held, as a root mean square over sites and directions: Yb 92 and S 213. That leaves out the forces between an atom and its own copies, the nearest 3.9 Å away, so an atom that moved alone could be far faster. The root mean square of all the frequencies at Γ, with the three acoustic ones as zero, is 164 cm⁻¹."]}, "run_times": {"this_calculation": ["Our DFT code, r²SCAN+D4 finite-difference Γ-point phonons with their ground state (2 atoms, 17×17×17 k-mesh): 10 s on 16 vCPUs (Intel Xeon)."]}}